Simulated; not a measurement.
{"formula": "LaNiScS3", "space_group": "P2_1/m", "property": "electric field gradients and quadrupole couplings", "method": {"name": "r²SCAN", "program": "our DFT code", "known_error": "In our tests on 74 crystals, none a known magnet or with a U, 83 quadrupole couplings lay typically 10% from the measured ones, but small ones can be far off, and in four salts with nearly degenerate d orbitals Fe's Mössbauer splittings were mostly 1.6 to 3 times too large."}, "notes": ["The gradients are for atoms at rest. Vzz is the tensor's principal value of largest size. A coupling is the size of eQVzz/h, for the isotope's tabulated quadrupole moment Q (Stone, IAEA, INDC(NDS)-0833, 2021). A site's number counts its element's sites in the structure's order.", "The gradient at Ni is less sure than the known error says. In our repeats of gradients over 0.3 × 10²¹ V/m² that passed our other checks, our DFT code's and VASP's sizes differed by over a quarter at 17 of 48 sites of Ni and 12 of 44 of Ir, against 4% of all others.", "The gradients are those of the magnetic state, whose order, uneven filling of the orbitals or slight distortion can give a site a gradient or an asymmetry that the structure's symmetry forbids. Where it makes a site's atoms differ, the largest is given. An NQR line leaves out the hyperfine field of that order, which would split it."], "caution": "Some of these results are doubtful; see the notes after them.", "values": {"sites": {"La": {"Vzz_1e21_V_per_m2": 7.52, "asymmetry": 0.21, "isotope": "139La", "quadrupole_coupling_size_MHz": 37.4, "highest_NQR_line_MHz": 7.99}, "Ni": {"Vzz_1e21_V_per_m2": 0.51, "asymmetry": 0.51, "isotope": "61Ni", "quadrupole_coupling_size_MHz": 1.98, "highest_NQR_line_MHz": 1.03}, "Sc": {"Vzz_1e21_V_per_m2": -1.62, "asymmetry": 0.57, "Vzz_axis": "towards a neighbouring S", "isotope": "45Sc", "quadrupole_coupling_size_MHz": 8.63, "highest_NQR_line_MHz": 1.78}, "S1": {"Vzz_1e21_V_per_m2": 2.56, "asymmetry": 0.29, "isotope": "33S", "quadrupole_coupling_size_MHz": 4.3, "highest_NQR_line_MHz": 2.18}, "S2": {"Vzz_1e21_V_per_m2": -1.63, "asymmetry": 0.17, "isotope": "33S", "quadrupole_coupling_size_MHz": 2.74, "highest_NQR_line_MHz": 1.37}, "S3": {"Vzz_1e21_V_per_m2": -4.47, "asymmetry": 0.06, "isotope": "33S", "quadrupole_coupling_size_MHz": 7.5, "highest_NQR_line_MHz": 3.75}}}, "structure": {"cell": {"a": 7.797, "b": 3.782, "c": 8.304, "beta": 104.5}, "sites": [["La", "2e", 0.1908, 0.25, 0.2475], ["Ni", "2e", 0.0932, 0.25, 0.5912], ["Sc", "2e", 0.677, 0.25, 0.1691], ["S", "2e", 0.1052, 0.25, 0.8648], ["S", "2e", 0.5601, 0.25, 0.84], ["S", "2e", 0.7812, 0.25, 0.4793]], "relaxed_in": "r²SCAN", "starting_structure": "a calculated one from the Alexandria database"}, "ground_state": {"method": "r²SCAN", "program": "our DFT code", "energy_above_hull_meV_per_atom": 83, "magnetic_order": "antiferromagnetic", "kind_of_order_is_decided_in_this_method": false}, "notes_on_the_results": {"notes": ["At La, Ni, S1, S2 and S3, a coarser mesh of k-points may change the gradient by up to a quarter, or by 0.04 × 10²¹ V/m² where it is small.", "The remaining notes are on the crystal's structure and ground state.", "The magnetic order is undecided, since the lowest states are too close to rank with confidence. DFT often gives a metal weak moments that the real one lacks, so this one's may not be real."]}, "run_times": {"this_property": ["Our DFT code, r²SCAN single point with electric field gradients, 2 runs (24 atoms, spin-polarised): 2.1 min (192 k-points) and 3.4 min (420 k-points) on 16 vCPUs (AMD EPYC)."]}}